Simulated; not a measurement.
{"formula": "CrV2O5", "space_group": "Cc", "property": "relaxed structure and formation energy", "method": {"name": "r²SCAN+U (U = 1 eV on Cr and 1 eV on V)", "program": "dft", "known_error": "On oxides and halides with a U in our tests, it missed measured formation enthalpies by 0.03 eV per atom and volumes by 1% on average. Its competing phases and elements may have used any of our builds. Put on one zero, their energies agreed within 0.13 meV per atom in nine of ten, but about one magnetic run in fifty ended in another state."}, "notes": ["A learned potential took the relaxation's first steps, and DFT finished it. No distortion of lower symmetry was looked for, except any that an order of spins or orbitals brings, so the crystal may be unstable against one.", "The hull is built from a list of measured and predicted phases of these elements, in the same method. Most of those were relaxed by a learned potential and then loosely by DFT, which in a few left the potential's cell as it was.", "The energies of the metals with a U, and of O₂, F₂ and Cl₂, each have a shift that is fitted to measured formation enthalpies.", "A label such as V1 counts that element's sites, in the structure's order.", "The formation energy is relative to Cr's fitted energy, V's fitted energy and O₂'s fitted energy.", "In our tests on oxides, the gap in r²SCAN with a U missed measured ones by 0.5 eV on average, and was about as often too wide as too narrow.", "r²SCAN+U can choose the wrong magnetic order, or give one to a crystal that really has none.", "With a U, an order of the d orbitals can distort a crystal far more than it really does."], "caution": "Some of these results are doubtful; see the notes after them.", "values": {"formation_energy_eV_per_atom": -2.469, "energy_above_hull_meV_per_atom": 0, "band_gap_eV": 0.58, "gap_is_direct": true, "least_direct_gap_eV": 0.58, "density_g_per_cm3": 4.78, "volume_Å3_per_atom": 10.16, "magnetic_order": "ferromagnetic", "kind_of_order_is_decided_in_this_method": true, "net_moment_μB_per_formula_unit": 6.0, "dimensions_of_bonding": 3, "is_polar": true, "nearest_neighbours_Å": {"V–O": 1.73, "Cr–O": 1.93}, "neighbours": {"Cr": "6 O at 1.93 to 2.02 Å [CrO₆ octahedron, angles 80 to 99°]", "V1": "6 O at 1.73 to 2.17 Å [VO₆ octahedron, uneven bonds, angles 76 to 109°]", "V2": "6 O at 1.87 to 2.16 Å [VO₆ octahedron, uneven bonds, angles 76 to 110°]", "O1": "2 Cr at 1.99 and 2.02 Å and 2 V at 2.02 and 2.08 Å", "O2 and O5": "3 V at 1.96 to 2.17 Å and 1 Cr at 1.97 to 2.01 Å", "O3": "2 V at 1.87 and 1.94 Å and 1 Cr at 1.93 Å", "O4": "2 V at 1.73 and 2.01 Å and 1 Cr at 2.02 Å"}, "shortest_distances_of_other_pairs_Å": {"V–V": 2.8, "Cr–V": 2.99, "Cr–Cr": 3.46}, "lowest_mixture_of_other_formulas": [{"formula": "V5O9", "space_group": "P-1", "share_of_atoms": 0.438, "formation_energy_eV_per_atom": -2.498}, {"formula": "Cr2O3", "space_group": "R-3c", "share_of_atoms": 0.312, "formation_energy_eV_per_atom": -2.375, "structure_is_from": "the Materials Project"}, {"formula": "V3O5", "space_group": "P-1", "share_of_atoms": 0.25, "formation_energy_eV_per_atom": -2.519, "structure_is_from": "the Materials Project"}], "energy_above_that_mixture_meV_per_atom": -4}, "structure": {"cell": {"a": 10.005, "b": 5.05, "c": 6.926, "beta": 111.8}, "sites": [["Cr", "4a", 0, 0.0058, 0], ["V", "4a", 0.1311, 0.4931, 0.7244], ["V", "4a", 0.3659, 0.0012, 0.7731], ["O", "4a", 0.0001, 0.1999, 0.7453], ["O", "4a", 0.0776, 0.3398, 0.4437], ["O", "4a", 0.1855, 0.1605, 0.1575], ["O", "4a", 0.302, 0.3584, 0.8359], ["O", "4a", 0.4195, 0.1576, 0.5533]], "relaxed_in": "r²SCAN+U (U = 1 eV on Cr and 1 eV on V)", "before_relaxation": {"source": "a calculated one from the Open Quantum Materials Database", "space_group": "C2/c", "cell": {"a": 10.047, "b": 5.097, "c": 6.998, "beta": 112.09}, "sites": [["Cr", "4a", 0, 0, 0], ["V", "8f", 0.1308, 0.4998, 0.2243], ["O", "4e", 0, 0.1985, 0.25], ["O", "8f", 0.0793, 0.3416, 0.9441], ["O", "8f", 0.1941, 0.1565, 0.661]]}}, "notes_on_the_results": {"notes": ["The crystal's relaxation began in space group C2/c with 16 atoms in the primitive cell, and didn't keep that symmetry.", "Through its 6 O, Cr shares edges with 4 V, and corners with 2 Cr (Cr–O–Cr 119°) and 6 V. Through its 6 O, each V shares a face with 1 V, edges with 2 Cr and 1 V, and corners with 3 Cr and 4 V (V–O–V 123 to 127°).", "No other structure of this formula was found to lie lower.", "Occupations of the d shells' natural orbitals, out of 1 for each spin, with U = 1 eV on Cr and 1 eV on V: Cr, majority 0.98 × 2, 0.96, 0.34, 0.32 and minority 0.23 × 2, 0.09, 0.08 × 2; V1, majority 0.97, 0.38, 0.35, 0.30, 0.23 and minority 0.28, 0.25, 0.17, 0.15, 0.09; V2, majority 0.95, 0.91, 0.28, 0.24, 0.22 and minority 0.22, 0.20, 0.12, 0.08, 0.07.", "The electrons with a U may settle in several states, and this is the lowest that a search found in this cell. The orbitals with a U have less symmetry than the starting structure, and the atoms were free to follow.", "The band gap is direct, at a point near k = (0, 0.43, 0). Both edges of the gap belong to the majority spin. Here k is in the reciprocal axes of the conventional cell."]}, "run_times": {"relaxation_and_ground_state": ["The learned potential PET-OMat, first guess at the structure, which DFT may not use (16 atoms): 10 s on 4 vCPUs (AMD EPYC).", "r²SCAN+U single point, 10 runs (16 atoms, spin-polarised): from 6 s (30 k-points, light settings) to 35 s (60 k-points) on 4 vCPUs, summing to 3.3 min.", "r²SCAN+U single point (16 atoms, 240 k-points, spin-polarised): 19 s on 16 vCPUs (AMD EPYC).", "r²SCAN+U single point (32 atoms, 144 k-points, spin-polarised): 5 s on one H100 GPU.", "r²SCAN+U search for the lowest filling of the orbitals, 3 runs (16 atoms, 16 k-points, spin-polarised, light settings): 17 s to 4.4 min each on 4 vCPUs (Intel Xeon 6975P-C), summing to 5.5 min.", "r²SCAN+U relaxation, 3 runs (spin-polarised): from 1.8 min (16 atoms, 108 k-points, 9 steps) to 3.0 min (16 atoms, 120 k-points, 8 steps) on 4 vCPUs (Intel Xeon), summing to 7.5 min.", "r²SCAN+U relaxation, 2 runs (16 atoms, spin-polarised): 5 s (288 k-points, 2 steps) and 6 s (120 k-points, 6 steps) on one H100 GPU.", "r²SCAN+U relaxation, 3 runs (spin-polarised): from 14 s (16 atoms, 120 k-points, 2 steps) to 1.7 min (32 atoms, 60 k-points, 10 steps) on 16 vCPUs (AMD EPYC), summing to 2.3 min.", "r²SCAN+U single point (16 atoms, 120 k-points, light settings): 24 s on 4 vCPUs (AMD EPYC).", "r²SCAN+U single point, 23 runs (spin-polarised, light settings): from 10 s (16 atoms, 120 k-points) to 47 s (64 atoms, 32 k-points) on 16 vCPUs (AMD EPYC), summing to 8.0 min.", "r²SCAN+U relaxation, 3 runs (spin-polarised): from 66 s (32 atoms, 60 k-points, 10 steps) to 3.5 min (64 atoms, 72 k-points, 2 steps) on 16 vCPUs (AMD EPYC), summing to 7.4 min.", "r²SCAN+U single point with band energies (16 atoms, 288 k-points, bands at 236 k-points, spin-polarised): 1.8 min on 4 vCPUs (AMD EPYC 9R45).", "r²SCAN+U single point with band energies (16 atoms, 288 k-points, bands at 16 k-points, spin-polarised): 20 s on 16 vCPUs (AMD EPYC).", "Together these used 6.1 vCPU-hours and 15 s of an H100."]}}